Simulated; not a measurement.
{"formula": "Na2SrZrCl8", "space_group": "P2/m", "property": "orbital make-up of the electronic states", "method": {"name": "r²SCAN+rVV10, with Löwdin's projections of the states", "program": "our DFT code", "known_error": "In our tests on 61 crystals, our DFT code and VASP agreed within 0.05 eV on a centre and 1 point on a share nine times in ten, but another choice of orbitals often changes a share by 10 to 60% of itself, and typically moves a centre by 0.1 eV, or by 0.3 for an early metal's d and 0.7 for a metal's p."}, "notes": ["Our DFT code projects the states on free atoms' orbitals, made orthogonal by Löwdin's method, and our own script averages over energy, so counts and shares are approximate.", "A shell's centre is the mean energy of the middle 80% of its filled states, over all its element's atoms, and its marks are the means around their 10% and 90% points. Its count includes its share of the bonds, so a formally empty shell has one too.", "Energies are from the valence-band top, and states are counted down to −17 eV. A shell may have gaps between its marks, so its centre is a mean and needn't be a level. Weight in a distant band can pull a mark far out, and the centre too.", "The shares of the highest filled and the lowest empty state are means over any states that are degenerate with them. Those within 0.3 eV can differ, since a flatter band nearby can outweigh that state.", "The rest of the states lies in shells that aren't named, such as most elements' outer s, or in no orbital, as between the atoms. Most metals' empty p shells aren't projected on, so their neighbours' counts and shares take in part of that weight.", "The empty d shell of Sr is projected on for the shares, and not for the counts.", "The d shell of Sr is wide enough to take in part of the neighbours' states, so its weight in the filled states can be too high.", "The remaining notes are on the crystal's structure and ground state.", "The gap of a halide in r²SCAN+rVV10 is typically 25 to 35% too narrow, by our tests."], "values": {"filled_shells": {"Zr 4d": {"electrons_per_atom": 2.3, "centre_eV": null, "lower_mark_eV": null, "upper_mark_eV": -2.4}, "Cl 3p": {"electrons_per_atom": 5.6, "centre_eV": -1.8, "lower_mark_eV": -3.3, "upper_mark_eV": -0.5}}, "shares_within_0.3_eV_of_the_valence_band_top_percent": {"Cl 3p": 97, "Sr 4d": 2, "the rest": 1}, "shares_within_0.3_eV_of_the_conduction_band_bottom_percent": {"Zr 4d": 78, "Cl 3p": 16, "Sr 4d": 1, "the rest": 5}, "shares_of_the_highest_filled_state_percent": {"Cl 3p": 99, "the rest": 1}, "shares_of_the_lowest_empty_state_percent": {"Zr 4d": 78, "Cl 3p": 12, "Sr 4d": 3, "the rest": 7}}, "structure": {"cell": {"a": 6.136, "b": 8.33, "c": 6.43, "beta": 91.02}, "sites": [["Na", "2i", 0, 0.2462, 0], ["Sr", "1g", 0.5, 0, 0.5], ["Zr", "1h", 0.5, 0.5, 0.5], ["Cl", "2m", 0.2294, 0, 0.155], ["Cl", "2n", 0.2617, 0.5, 0.1864], ["Cl", "4o", 0.2691, 0.2875, 0.6533]], "relaxed_in": "r²SCAN+rVV10", "starting_structure": "a calculated one from the Alexandria database"}, "ground_state": {"method": "r²SCAN+rVV10", "program": "our DFT code", "energy_above_hull_meV_per_atom": 62, "magnetic_order": "none"}, "notes_on_the_results": {"notes": ["Part of Zr 4d lies far down, among the s bands, which pull its lower mark down to −12.4 eV, and can pull its centre too, which comes out at −3.88 eV, so neither is given as a value."]}, "run_times": {"this_property": ["Our DFT code, r²SCAN+rVV10 single point with density of states, 2 runs (12 atoms, 48 k-points, 567-point k-mesh for the density of states): 28 to 42 s each on 16 vCPUs (Intel Xeon).", "Of these, the runs added for the analysis of the shells (methods run: r²SCAN+rVV10) used 7.5 vCPU-minutes.", "Of these, the runs added for the analysis of the band edges (methods run: r²SCAN+rVV10) used 11 vCPU-minutes.", "A calculation may also rest on runs that weren't added for it."]}}